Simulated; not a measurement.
{"formula": "LaAlGe", "space_group": "I4_1md", "property": "shifts of the vibrations at Γ with pressure", "method": {"name": "harmonic modes at Γ, from force constants by perturbation theory in r²SCAN, in cells with 2% less and more volume, with the shape and atoms relaxed", "program": "The DFT code, with our own scripts for the modes and their slopes", "known_error": "In our only test on a metal, Sb, the slope was nearly twice the measured one, while in 14 insulators without moments, half of 62 measured slopes, all under 10 cm⁻¹ per GPa, were met within 0.4."}, "notes": ["A Grüneisen parameter is −d ln ν/d ln V, and a slope is that times the frequency over the bulk modulus, both at zero pressure and 0 K.", "In our tests, two codes' Grüneisen parameters differed by up to 0.15 for lines above 170 cm⁻¹, and mostly by up to 0.4 for those from 90 to 150, and none under 90 was compared. For a line near 90 cm⁻¹ that pressure softens fast, they were −5.9 and −4.4.", "In our tests on 20 non-magnetic metals in r²SCAN, 1.5 times the k-points along each axis changed the highest line's Grüneisen parameter by 3% or less in 18, and by 10 and 14% in the other two.", "The k-points can move a metal's low modes far: in our tests a denser mesh raised one by half in one metal, and made a large imaginary one real in another."], "caution": "Some of these results are doubtful; see the notes after them.", "structure": {"cell": {"a": 4.377, "c": 14.759}, "sites": [["La", "4a", 0, 0, 0], ["Al", "4a", 0, 0, 0.4167], ["Ge", "4a", 0, 0, 0.5837]], "relaxed_in": "r²SCAN", "starting_structure": "a measured one from the Crystallography Open Database"}, "values": {"highest_mode_slope_cm-1_per_GPa": 6.4, "highest_mode_gruneisen_parameter": 1.34, "least_gruneisen_parameter_of_modes_from_50_cm-1": 1.32, "modes": [{"frequency_cm-1": 78, "symmetry": "E", "allowed_in": "Raman and infrared", "gruneisen_parameter": 2.3, "slope_cm-1_per_GPa": 2.4, "kinetic_energy_and_motion": "Ge 61%, Al 29%"}, {"frequency_cm-1": 108, "symmetry": "E", "allowed_in": "Raman and infrared", "gruneisen_parameter": 2.3, "slope_cm-1_per_GPa": 3.4, "kinetic_energy_and_motion": "La 61%, Ge 28%"}, {"frequency_cm-1": 114, "symmetry": "B1", "allowed_in": "Raman", "gruneisen_parameter": 1.8, "slope_cm-1_per_GPa": 2.8, "kinetic_energy_and_motion": "La 98%"}, {"frequency_cm-1": 125, "symmetry": "E", "allowed_in": "Raman and infrared", "gruneisen_parameter": 1.6, "slope_cm-1_per_GPa": 2.8, "kinetic_energy_and_motion": "Ge 40%, La 37%, Al 23%"}, {"frequency_cm-1": 147, "symmetry": "A1", "allowed_in": "Raman and infrared", "gruneisen_parameter": 1.8, "slope_cm-1_per_GPa": 3.5, "kinetic_energy_and_motion": "Ge 49%, La 41%"}, {"frequency_cm-1": 168, "symmetry": "E", "allowed_in": "Raman and infrared", "gruneisen_parameter": 1.9, "slope_cm-1_per_GPa": 4.2, "kinetic_energy_and_motion": "Al 46%, La 33%, Ge 20%"}, {"frequency_cm-1": 193, "symmetry": "B1", "allowed_in": "Raman", "gruneisen_parameter": 1.5, "slope_cm-1_per_GPa": 3.9, "kinetic_energy_and_motion": "Ge 93%"}, {"frequency_cm-1": 330, "symmetry": "E", "allowed_in": "Raman and infrared", "gruneisen_parameter": 1.68, "slope_cm-1_per_GPa": 7.5, "kinetic_energy_and_motion": "Al 79%, Ge 20%; stretches Al–Ge"}, {"frequency_cm-1": 339, "symmetry": "B1", "allowed_in": "Raman", "gruneisen_parameter": 1.32, "slope_cm-1_per_GPa": 6.0, "kinetic_energy_and_motion": "Al 94%; stretches Al–Ge"}, {"frequency_cm-1": 354, "symmetry": "A1", "allowed_in": "Raman and infrared", "gruneisen_parameter": 1.34, "slope_cm-1_per_GPa": 6.4, "kinetic_energy_and_motion": "Al 79%, Ge 21%; stretches Al–Ge"}], "bulk_modulus_GPa": 74, "percent_change_of_axes_for_1_percent_of_volume": {"a": 0.4, "c": 0.2}}, "ground_state": {"method": "r²SCAN", "program": "dft", "energy_above_hull_meV_per_atom": 0, "magnetic_order": "none"}, "notes_on_the_results": {"notes": ["If it's really a metal, free electrons largely hide the infrared lines.", "A separate calculation of its harmonic spectrum, by frozen waves, found no imaginary mode at its own wavevectors."]}, "run_times": {"this_property": ["r²SCAN relaxation in a fixed cell, 5 runs (6 atoms, 800 k-points): from 10 s (2 steps) to 18 s (4 steps) on 16 vCPUs, summing to 66 s.", "r²SCAN DFPT Γ-point phonons with their ground state, 3 runs (6 atoms, 800 k-points): 3.2 to 3.4 min each on 16 vCPUs (AMD EPYC), summing to 10 min.", "Together these used 2.9 vCPU-hours."]}}